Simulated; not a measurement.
{"formula": "RhAs3", "space_group": "Im-3", "property": "the thermal expansion, the Grüneisen parameter, and the volume and bulk modulus when warm", "method": {"name": "quasi-harmonic phonons, starting from the crystal as relaxed in r²SCAN", "program": "The DFT code; the learned potential PET-OMAD; the learned potential PET-MAD; the learned potential PET-OMat", "settings": {"functional": "r2SCAN", "axes": false}, "run_in": "r²SCAN", "by_quantity": ["bulk modulus: r²SCAN, Reuss's bound at 300 K", "Grüneisen parameter, linear thermal expansion: r²SCAN, quasi-harmonic to first order, at 300 K", "heat capacity: r²SCAN, quasi-harmonic to first order, at constant pressure, with the electrons' part, if any, at 300 K", "mean linear thermal expansion: r²SCAN, quasi-harmonic to first order"], "in_general": "Phonons at a few wavevectors are calculated with the crystal pulled and pushed, after relaxing it in the chosen functional. Grüneisen's relation gives the expansion, at the volume of 0 K. Further anharmonicity and magnetic disorder are left out. For 50 simple crystals at 300 K, PBEsol and r²SCAN were typically 5–10% off measurement, and one time in ten a quarter off (Adachi, 2009; Corruccini and Gniewek, 1961; others). The DFT code gives the forces and stresses. Our own scripts take the compliance and the phonons by finite differences, and sum over the modes. Learned potentials, on structures that they relaxed, usually guide the choice of wavevectors and swelling.", "caveats": ["Learned potentials only chose its wavevectors and screened its stability.", "This first-order formula was chosen here over the full quasi-harmonic one because it matched measured expansions better, and this crystal may have been among those compared."]}, "structure": {"cell": {"a": 8.499}, "sites": [["Rh", "8c", 0.25, 0.25, 0.25], ["As", "24g", 0, 0.1457, 0.3485]], "relaxed_in": "r²SCAN", "starting_structure": "a measured one from the Crystallography Open Database"}, "values": {"mean_linear_thermal_expansion_at_300_K_by_r²SCAN_in_10⁻⁶/K": 6.8, "mean_linear_thermal_expansion_from_300_to_1000_K_by_r²SCAN_in_10⁻⁶/K": 7.3, "mean_Grüneisen_parameter_at_300_K_by_r²SCAN": 1.3, "thermal_pressure_coefficient_at_300_K_by_r²SCAN_in_MPa/K": 2.57, "Reuss_bulk_modulus_at_300_K_by_r²SCAN_in_GPa": "124.1 (and 128.0 at 0 K without vibrations)", "heat_capacity_at_constant_pressure_at_300_K_by_r²SCAN_in_J/(K·mol_of_atoms)": 23.2, "volume_at_300_K_with_vibrations_by_r²SCAN_in_Å³_per_atom": "19.33 (and 19.19 without them)", "mean_linear_thermal_expansion_at_300_K_in_the_full_quasi-harmonic_approximation_by_r²SCAN_in_10⁻⁶/K": 7.0, "share_of_the_positive_part_of_the_expansion_at_300_K_that_modes_with_a_negative_Grüneisen_parameter_cancel_by_r²SCAN_in_%": 0}, "notes_on_the_results": {"notes": ["Thermal expansion, quasi-harmonic to first order, in the DFT code with r²SCAN. The phonons are frozen waves at one special wavevector, in a supercell of 32 atoms, with the crystal pulled and pushed by up to 0.8%. The wavevectors were chosen by the learned potentials PET-OMAD and PET-MAD, which give 7.8 and 7.9 × 10⁻⁶/K for the mean coefficient, on structures that the potentials relaxed and DFT didn't. In our tests such a set typically missed a denser one's mean coefficient by 1%, and one time in ten by 4%.", "At 300 K the mean linear coefficient is 6.8 × 10⁻⁶/K. The mean coefficient is 3.5 at 100 K, 6.0 at 200 K, 7.1 at 400 K, 7.2 at 500 K, 7.4 at 700 K, 7.4 at 1000 K and 7.5 at 1300 K, and averages 7.3 from 300 to 1000 K. The modes and the stiffness are kept as at 0 K, so a real crystal's coefficient usually rises further when hot.", "At 300 K the coefficient is the mean Grüneisen parameter, 1.30, times the heat capacity, 1.98 J/(K cm³), over three times the bulk modulus, 126.1 GPa by Reuss's bound, all at the volume that zero-point motion gives at 0 K. The first two multiply to the thermal pressure coefficient, by which the pressure rises at fixed volume: 2.57 MPa/K. The full quasi-harmonic approximation, which lets the crystal soften as it swells and here, as a simplification, takes each frequency as a straight line in the strain, gives 7.0 × 10⁻⁶/K, which is no surer.", "The lowest third of the modes, at 125 cm⁻¹ on average and with 79% of their kinetic energy on As, have a Grüneisen parameter of 0.65, and add 1.2 × 10⁻⁶/K to the mean coefficient. For the middle third (212 cm⁻¹, 70% on As) those are 1.60 and 2.8, and for the highest (264 cm⁻¹, 76% on As) 1.70 and 2.8. In our test, a finer set of wavevectors typically moved such a parameter by under 0.1, but by up to 0.4, and a frequency by up to 6%. No mode at these wavevectors has a negative Grüneisen parameter.", "Zero-point motion changes the static crystal's volume by +0.36%, and warming to 300 K by a further +0.38%, which makes 19.33 Å³ per atom. That takes the bulk modulus from the static crystal's 128.0 GPa to 124.1. The heat capacity at 300 K is 23.0 J/(K·mol of atoms) at constant volume, and 23.2 at constant pressure.", "The calculated modes' frequencies follow, in cm⁻¹ at the volume of 0 K, with each one's Grüneisen parameter under an even pressure in brackets. At H: 3 × 83 (0.15), 3 × 117 (0.70), 3 × 119 (0.95), 3 × 132 (1.13), 3 × 160 (0.34), 3 × 174 (0.57), 2 × 184 (1.76), 190 (2.18), 3 × 216 (1.43), 3 × 227 (1.90), 2 × 231 (1.60), 3 × 232 (1.89), 232 (1.25), 2 × 236 (1.39), 3 × 259 (2.04), 3 × 262 (1.52), 3 × 274 (2.09), 277 (1.53), 2 × 285 (1.66), 291 (1.30).", "In DFT the crystal is stable at the wavevectors that were calculated, near the volume that zero-point motion gives it, and hasn't been tested elsewhere. The electrons are smeared by 0.25 eV, which can hide an instability that comes from states near the Fermi level. The crystal is stable throughout the zone in the learned potentials PET-OMAD, PET-MAD and PET-OMat, on structures that the potentials relaxed and DFT didn't. Left out are defects, melting and other changes of phase, and any anharmonicity beyond the modes' shift with strain."], "on_the_method": {"caveats": ["The wavevectors were chosen by the learned potentials PET-OMAD and PET-MAD, which give 7.8 and 7.9 × 10⁻⁶/K for the mean coefficient, on structures that the potentials relaxed and DFT didn't. In our tests such a set typically missed a denser one's mean coefficient by 1%, and one time in ten by 4%.", "For the middle third (212 cm⁻¹, 70% on As) those are 1.60 and 2.8, and for the highest (264 cm⁻¹, 76% on As) 1.70 and 2.8. In our test, a finer set of wavevectors typically moved such a parameter by under 0.1, but by up to 0.4, and a frequency by up to 6%."]}}, "run_times": {"this_calculation": ["The learned potential PET-OMAD, relaxation, and quasi-harmonic phonons in supercells (16-atom unit cell): 2.7 min on 4 vCPUs (AMD EPYC).", "The learned potential PET-MAD, relaxation, and quasi-harmonic phonons in supercells (16-atom unit cell): 2.7 min on 4 vCPUs (AMD EPYC).", "The learned potential PET-OMat, relaxation, and quasi-harmonic phonons in supercells (16-atom unit cell): 2.6 min on 4 vCPUs (AMD EPYC).", "r²SCAN single point, 10 runs (16 atoms, 5×5×5 k-mesh): 9 to 11 s each on 4 vCPUs (AMD EPYC), summing to 97 s.", "r²SCAN single point, 6 runs (32 atoms, 48 k-points): 46 s to 2.4 min each on 16 vCPUs, summing to 8.8 min.", "Together these used 3.0 vCPU-hours."]}}